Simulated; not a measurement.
{"material": "monolayer GeS on CuZn(110)", "family": "contacts to monolayer semiconductors", "design": {"channel": "GeS", "contact": "CuZn", "face": null}, "system": "monolayer GeS on CuZn(110)", "channel": "GeS", "contact": "CuZn", "contact_structure": "B2", "contact_face": "(110)", "method": "One unstrained sheet on a slab of the contact, relaxed in r²SCAN+rVV10 by our DFT code, with 0.1 eV of Gaussian smearing, from a structure that the learned potential PET-MAD had chosen and relaxed. The free sheet's HSE06 band edges, with spin–orbit shifts from r²SCAN in VASP, are placed by the electrostatic potential at the sheet's innermost atoms. The values are the cells' weighted mean.", "check_against_measurements": {"summary": "Against published spectra of 18 monolayers on clean conductors (such as those of Bruix et al.), hole barriers were 0.20 eV off (root mean square, and 0.64 at worst), and the change from one channel to another 0.13 eV off, while three monolayer transistors' electron barriers (Xing et al. and Liu et al.) were 0.16 to 0.63 eV under the calculated ones. The change from one contact to another is much less sure: in those spectra it was 0.23 eV off, no better than predicting no change (0.20), and in devices, mostly of thicker flakes that were calculated as one sheet, it was 0.34 eV off against 0.42, a gain that rests on one laboratory's series, with only 5 of 14 large calculated changes measured at half their size or more. One more measured contact gave no result, as its relaxation didn't settle. A later comparison, with one spectrum each of MoSSe, WSSe, PtTe₂, phosphorene, arsenene and PbI₂ (such as that of Sakano et al.), was worse: their hole barriers were 0.38 eV off (0.73 for phosphorene), and a change of channel 0.41 eV, against 0.73 for predicting none. Beyond those, only the dichalcogenides of Mo and W, PtSe₂, InSe and GaSe were compared. The other properties, the metallic compounds and most of the other contacts weren't.", "properties": {"electron barrier": {"bar": "missed, with an error of 0.23 eV in a change of contact in spectra, against 0.20 for predicting no change, though it met the bar in devices and, over all the spectra, for a change of channel", "least_change_taken_as_resolved": "0.45 eV"}, "hole barrier": {"bar": "missed, with an error of 0.23 eV in a change of contact in spectra, against 0.20 for predicting no change, though it met the bar in devices and, over all the spectra, for a change of channel", "least_change_taken_as_resolved": "0.45 eV"}}, "failed": {"a barrier's change between two contacts, against spectra": "an error in a change of 0.23 eV, against a bar of 0.40 and 0.20 for predicting no change, though it beat that against devices"}}, "limits": "This is an ideal, clean and static contact to an undoped sheet, unlike a metal that is evaporated straight onto one. The free sheet's edges are moved rigidly, which leaves out the contact's screening of the gap and the mixing of their states. Barriers read from transistors can be far lower. Only pure Fe, Co and Ni have spin, and no charge density wave is looked for. The sheet can shift one thin slab's work function by up to about 0.3 eV.", "caution": "Some of these results are doubtful; see the notes after them.", "definitions": "The electron barrier is the sheet's conduction edge less the Fermi level, and the hole barrier the Fermi level less its valence edge. The spacing is between the two facing planes of atoms. The work of separation parts the two without letting either relax.", "free_sheet": {"structure": "puckered", "lattice_A": [3.532, 4.607], "ionisation_energy_eV": 5.555, "electron_affinity_eV": 3.155}, "values": {"electron_barrier_eV": 1.05, "hole_barrier_eV": 1.35, "work_function_of_slab_underside_eV": 4.841, "vacuum_level_change_on_adding_sheet_eV": -0.396, "rigid_work_of_separation_J_per_m2": 0.91, "spacing_between_outer_planes_A": 2.519}, "cells": [{"contact_thickness": "5 planes", "contact_strains": [0.0281, -0.0359], "area_A2": 130.19, "weight": 0.5, "values": {"electron_barrier_eV": 1.047, "hole_barrier_eV": 1.353, "work_function_of_slab_underside_eV": 4.743, "vacuum_level_change_on_adding_sheet_eV": -0.302, "rigid_work_of_separation_J_per_m2": 0.911, "spacing_between_outer_planes_A": 2.521}, "largest_force_eV_per_A": 0.012, "structure_from_learned_potential": {"cell_A": [[-7.065, 0.0, 0.0], [-3.532, -18.427, 0.0], [0.0, 0.0, 27.987]], "symbols": ["Ge", "Ge", "S", "S", "Ge", "Ge", "S", "S", "Ge", "Ge", "S", "S", "Ge", "Ge", "S", "S", "Ge", "Ge", "S", "S", "Ge", "Ge", "S", "S", "Ge", "Ge", "S", "S", "Ge", "Ge", "S", "S", "Zn", "Zn", "Zn", "Zn", "Zn", "Zn", "Zn", "Zn", "Zn", "Zn", "Zn", "Cu", "Cu", "Cu", "Cu", "Cu", "Cu", "Cu", "Cu", "Cu", "Cu", "Cu", "Zn", "Zn", "Zn", "Zn", "Zn", "Zn", "Zn", "Zn", "Zn", "Zn", "Zn", "Cu", "Cu", "Cu", "Cu", "Cu", "Cu", "Cu", "Cu", "Cu", "Cu", "Cu", "Zn", "Zn", "Zn", "Zn", "Zn", "Zn", "Zn", "Zn", "Zn", "Zn", "Zn", "Cu", "Cu", "Cu", "Cu", "Cu", "Cu", "Cu", "Cu", "Cu", "Cu", "Cu", "Zn", "Zn", "Zn", "Zn", "Zn", "Zn", "Zn", "Zn", "Zn", "Zn", "Zn", "Cu", "Cu", "Cu", "Cu", "Cu", "Cu", "Cu", "Cu", "Cu", "Cu", "Cu", "Zn", "Zn", "Zn", "Zn", "Zn", "Zn", "Zn", "Zn", "Zn", "Zn", "Zn", "Cu", "Cu", "Cu", "Cu", "Cu", "Cu", "Cu", "Cu", "Cu", "Cu", "Cu"], "positions_A": [[-16.829, -31.557, 18.213], [-15.072, -29.175, 20.88], [-16.823, -30.774, 20.553], [-15.062, -28.534, 18.474], [-16.879, -26.98, 18.195], [-15.094, -24.563, 20.84], [-16.827, -26.159, 20.539], [-15.121, -23.855, 18.446], [-16.937, -22.277, 18.176], [-15.119, -19.922, 20.836], [-16.861, -21.508, 20.547], [-15.14, -19.204, 18.46], [-13.301, -31.451, 18.189], [-11.52, -29.191, 20.987], [-13.302, -30.74, 20.642], [-11.538, -28.57, 18.638], [-13.266, -26.969, 18.174], [-11.535, -24.588, 20.957], [-13.324, -26.124, 20.546], [-11.544, -23.939, 18.636], [-13.283, -22.361, 18.194], [-11.562, -19.926, 20.928], [-13.343, -21.485, 20.5], [-11.546, -19.276, 18.604], [-13.302, -17.713, 18.219], [-11.55, -15.308, 20.911], [-13.327, -16.89, 20.526], [-11.51, -14.679, 18.556], [-9.863, -17.596, 18.17], [-8.035, -15.314, 20.881], [-9.79, -16.892, 20.585], [-8.027, -14.666, 18.498], [-0.006, -0.065, 15.501], [-2.214, -1.615, 15.532], [-4.49, -3.342, 15.485], [-1.926, -6.646, 15.57], [-6.782, -5.098, 15.49], [-4.168, -8.336, 15.493], [-6.458, -10.08, 15.49], [-3.828, -13.41, 15.522], [-8.69, -11.726, 15.584], [-6.056, -15.049, 15.5], [-8.356, -16.772, 15.511], [-6.85, -2.624, 16.012], [-2.108, -4.087, 15.856], [-4.381, -5.856, 15.983], [-1.791, -9.169, 15.871], [-6.552, -7.603, 15.97], [-4.06, -10.849, 15.997], [-6.246, -12.547, 15.905], [-3.662, -15.985, 16.055], [-8.492, -14.291, 15.926], [-5.947, -17.507, 15.871], [-4.66, -0.88, 15.962], [-4.817, -16.752, 13.829], [-3.532, 0.0, 13.829], [-5.78, -1.675, 13.829], [-3.211, -5.026, 13.829], [-0.963, -3.35, 13.829], [-5.459, -6.701, 13.829], [-7.707, -8.376, 13.829], [-5.138, -11.726, 13.829], [-2.89, -10.051, 13.829], [-7.386, -13.401, 13.829], [-9.634, -15.076, 13.829], [-1.124, -0.838, 13.327], [-3.372, -2.513, 13.327], [-5.62, -4.188, 13.327], [-3.051, -7.538, 13.327], [-7.868, -5.863, 13.327], [-5.299, -9.213, 13.327], [-7.547, -10.889, 13.327], [-4.978, -14.239, 13.327], [-2.73, -12.564, 13.327], [-7.226, -15.914, 13.327], [-9.474, -17.589, 13.327], [-6.102, -15.076, 11.239], [-8.35, -16.752, 11.239], [0.0, 0.0, 11.239], [-4.496, -3.35, 11.239], [-2.248, -1.675, 11.239], [-6.744, -5.026, 11.239], [-1.927, -6.701, 11.239], [-6.423, -10.051, 11.239], [-4.175, -8.376, 11.239], [-8.671, -11.726, 11.239], [-3.854, -13.401, 11.239], [-5.941, -17.589, 11.718], [-4.656, -0.838, 11.718], [-6.904, -2.513, 11.718], [-4.335, -5.863, 11.718], [-2.087, -4.188, 11.718], [-6.583, -7.538, 11.718], [-1.766, -9.213, 11.718], [-6.262, -12.564, 11.718], [-4.014, -10.889, 11.718], [-8.51, -14.239, 11.718], [-3.693, -15.914, 11.718], [-7.386, -13.401, 9.545], [-9.634, -15.076, 9.545], [-4.817, -16.752, 9.545], [-5.78, -1.675, 9.545], [-7.065, -18.427, 9.545], [-0.963, -3.35, 9.545], [-3.211, -5.026, 9.545], [-7.707, -8.376, 9.545], [-5.459, -6.701, 9.545], [-2.89, -10.051, 9.545], [-5.138, -11.726, 9.545], [-7.226, -15.914, 9.114], [-9.474, -17.589, 9.114], [-1.124, -0.838, 9.114], [-5.62, -4.188, 9.114], [-3.372, -2.513, 9.114], [-7.868, -5.863, 9.114], [-3.051, -7.538, 9.114], [-7.547, -10.889, 9.114], [-5.299, -9.213, 9.114], [-2.73, -12.564, 9.114], [-4.978, -14.239, 9.114], [-8.671, -11.726, 7.0], [-3.854, -13.401, 7.0], [-6.102, -15.076, 7.0], [0.0, 0.0, 7.0], [-8.35, -16.752, 7.0], [-2.248, -1.675, 7.0], [-4.496, -3.35, 7.0], [-1.927, -6.701, 7.0], [-6.744, -5.026, 7.0], [-4.175, -8.376, 7.0], [-6.423, -10.051, 7.0], [-8.51, -14.239, 7.417], [-3.693, -15.914, 7.417], [-5.941, -17.589, 7.417], [-6.904, -2.513, 7.417], [-4.656, -0.838, 7.417], [-2.087, -4.188, 7.417], [-4.335, -5.863, 7.417], [-1.766, -9.213, 7.417], [-6.583, -7.538, 7.417], [-4.014, -10.889, 7.417], [-6.262, -12.564, 7.417]]}, "structure_after_dft": {"cell_A": [[-7.065, 0.0, 0.0], [-3.532, -18.427, 0.0], [0.0, 0.0, 27.987]], "symbols": ["Ge", "Ge", "S", "S", "Ge", "Ge", "S", "S", "Ge", "Ge", "S", "S", "Ge", "Ge", "S", "S", "Ge", "Ge", "S", "S", "Ge", "Ge", "S", "S", "Ge", "Ge", "S", "S", "Ge", "Ge", "S", "S", "Zn", "Zn", "Zn", "Zn", "Zn", "Zn", "Zn", "Zn", "Zn", "Zn", "Zn", "Cu", "Cu", "Cu", "Cu", "Cu", "Cu", "Cu", "Cu", "Cu", "Cu", "Cu", "Zn", "Zn", "Zn", "Zn", "Zn", "Zn", "Zn", "Zn", "Zn", "Zn", "Zn", "Cu", "Cu", "Cu", "Cu", "Cu", "Cu", "Cu", "Cu", "Cu", "Cu", "Cu", "Zn", "Zn", "Zn", "Zn", "Zn", "Zn", "Zn", "Zn", "Zn", "Zn", "Zn", "Cu", "Cu", "Cu", "Cu", "Cu", "Cu", "Cu", "Cu", "Cu", "Cu", "Cu", "Zn", "Zn", "Zn", "Zn", "Zn", "Zn", "Zn", "Zn", "Zn", "Zn", "Zn", "Cu", "Cu", "Cu", "Cu", "Cu", "Cu", "Cu", "Cu", "Cu", "Cu", "Cu", "Zn", "Zn", "Zn", "Zn", "Zn", "Zn", "Zn", "Zn", "Zn", "Zn", "Zn", "Cu", "Cu", "Cu", "Cu", "Cu", "Cu", "Cu", "Cu", "Cu", "Cu", "Cu"], "positions_A": [[-16.875, -31.553, 18.236], [-15.099, -29.173, 20.878], [-16.848, -30.777, 20.6], [-15.093, -28.567, 18.431], [-16.909, -26.953, 18.19], [-15.101, -24.561, 20.824], [-16.833, -26.168, 20.544], [-15.133, -23.84, 18.395], [-16.946, -22.213, 18.201], [-15.108, -19.939, 20.872], [-16.857, -21.524, 20.598], [-15.129, -19.241, 18.455], [-13.338, -31.486, 18.249], [-11.545, -29.193, 20.988], [-13.331, -30.75, 20.692], [-11.561, -28.581, 18.613], [-13.3, -26.986, 18.172], [-11.546, -24.591, 20.935], [-13.339, -26.131, 20.554], [-11.556, -23.912, 18.605], [-13.298, -22.316, 18.215], [-11.57, -19.947, 20.966], [-13.345, -21.518, 20.567], [-11.554, -19.269, 18.634], [-13.316, -17.699, 18.25], [-11.583, -15.325, 20.96], [-13.347, -16.918, 20.596], [-11.554, -14.709, 18.587], [-9.84, -17.582, 18.277], [-8.038, -15.332, 20.934], [-9.799, -16.91, 20.7], [-8.059, -14.705, 18.511], [-0.003, -0.047, 15.536], [-2.202, -1.62, 15.53], [-4.487, -3.326, 15.466], [-1.912, -6.647, 15.541], [-6.782, -5.104, 15.499], [-4.171, -8.315, 15.479], [-6.471, -10.098, 15.49], [-3.838, -13.377, 15.531], [-8.683, -11.717, 15.542], [-6.084, -15.06, 15.505], [-8.356, -16.763, 15.497], [-6.856, -2.628, 15.925], [-2.113, -4.101, 15.833], [-4.364, -5.82, 15.953], [-1.799, -9.172, 15.837], [-6.566, -7.626, 15.913], [-4.061, -10.812, 15.934], [-6.26, -12.575, 15.881], [-3.683, -15.936, 15.879], [-8.506, -14.27, 15.9], [-5.951, -17.528, 15.856], [-4.649, -0.855, 15.94], [-4.817, -16.752, 13.792], [-3.532, 0.0, 13.792], [-5.78, -1.675, 13.792], [-3.211, -5.026, 13.792], [-0.963, -3.35, 13.792], [-5.459, -6.701, 13.792], [-7.707, -8.376, 13.792], [-5.138, -11.726, 13.792], [-2.89, -10.051, 13.792], [-7.386, -13.401, 13.792], [-9.634, -15.076, 13.792], [-1.124, -0.838, 13.337], [-3.372, -2.513, 13.337], [-5.62, -4.188, 13.337], [-3.051, -7.538, 13.337], [-7.868, -5.863, 13.337], [-5.299, -9.213, 13.337], [-7.547, -10.889, 13.337], [-4.978, -14.239, 13.337], [-2.73, -12.564, 13.337], [-7.226, -15.914, 13.337], [-9.474, -17.589, 13.337], [-6.102, -15.076, 11.252], [-8.35, -16.752, 11.252], [0.0, 0.0, 11.252], [-4.496, -3.35, 11.252], [-2.248, -1.675, 11.252], [-6.744, -5.026, 11.252], [-1.927, -6.701, 11.252], [-6.423, -10.051, 11.252], [-4.175, -8.376, 11.252], [-8.671, -11.726, 11.252], [-3.854, -13.401, 11.252], [-5.941, -17.589, 11.692], [-4.656, -0.838, 11.692], [-6.904, -2.513, 11.692], [-4.335, -5.863, 11.692], [-2.087, -4.188, 11.692], [-6.583, -7.538, 11.692], [-1.766, -9.213, 11.692], [-6.262, -12.564, 11.692], [-4.014, -10.889, 11.692], [-8.51, -14.239, 11.692], [-3.693, -15.914, 11.692], [-7.386, -13.401, 9.527], [-9.634, -15.076, 9.527], [-4.817, -16.752, 9.527], [-5.78, -1.675, 9.527], [-7.065, -18.427, 9.527], [-0.963, -3.35, 9.527], [-3.211, -5.026, 9.527], [-7.707, -8.376, 9.527], [-5.459, -6.701, 9.527], [-2.89, -10.051, 9.527], [-5.138, -11.726, 9.527], [-7.226, -15.914, 9.139], [-9.474, -17.589, 9.139], [-1.124, -0.838, 9.139], [-5.62, -4.188, 9.139], [-3.372, -2.513, 9.139], [-7.868, -5.863, 9.139], [-3.051, -7.538, 9.139], [-7.547, -10.889, 9.139], [-5.299, -9.213, 9.139], [-2.73, -12.564, 9.139], [-4.978, -14.239, 9.139], [-8.671, -11.726, 7.034], [-3.854, -13.401, 7.034], [-6.102, -15.076, 7.034], [0.0, 0.0, 7.034], [-8.35, -16.752, 7.034], [-2.248, -1.675, 7.034], [-4.496, -3.35, 7.034], [-1.927, -6.701, 7.034], [-6.744, -5.026, 7.034], [-4.175, -8.376, 7.034], [-6.423, -10.051, 7.034], [-8.51, -14.239, 7.425], [-3.693, -15.914, 7.425], [-5.941, -17.589, 7.425], [-6.904, -2.513, 7.425], [-4.656, -0.838, 7.425], [-2.087, -4.188, 7.425], [-4.335, -5.863, 7.425], [-1.766, -9.213, 7.425], [-6.583, -7.538, 7.425], [-4.014, -10.889, 7.425], [-6.262, -12.564, 7.425]]}}, {"contact_thickness": "6 planes", "contact_strains": [0.0281, -0.0359], "area_A2": 130.19, "weight": 0.5, "values": {"electron_barrier_eV": 1.053, "hole_barrier_eV": 1.346, "work_function_of_slab_underside_eV": 4.938, "vacuum_level_change_on_adding_sheet_eV": -0.491, "rigid_work_of_separation_J_per_m2": 0.91, "spacing_between_outer_planes_A": 2.517}, "largest_force_eV_per_A": 0.004, "structure_from_learned_potential": {"cell_A": [[-7.065, 0.0, 0.0], [-3.532, -18.427, 0.0], [0.0, 0.0, 29.97]], "symbols": ["Ge", "Ge", "S", "S", "Ge", "Ge", "S", "S", "Ge", "Ge", "S", "S", "Ge", "Ge", "S", "S", "Ge", "Ge", "S", "S", "Ge", "Ge", "S", "S", "Ge", "Ge", "S", "S", "Ge", "Ge", "S", "S", "Zn", "Zn", "Zn", "Zn", "Zn", "Zn", "Zn", "Zn", "Zn", "Zn", "Zn", "Cu", "Cu", "Cu", "Cu", "Cu", "Cu", "Cu", "Cu", "Cu", "Cu", "Cu", "Zn", "Zn", "Zn", "Zn", "Zn", "Zn", "Zn", "Zn", "Zn", "Zn", "Zn", "Cu", "Cu", "Cu", "Cu", "Cu", "Cu", "Cu", "Cu", "Cu", "Cu", "Cu", "Zn", "Zn", "Zn", "Zn", "Zn", "Zn", "Zn", "Zn", "Zn", "Zn", "Zn", "Cu", "Cu", "Cu", "Cu", "Cu", "Cu", "Cu", "Cu", "Cu", "Cu", "Cu", "Zn", "Zn", "Zn", "Zn", "Zn", "Zn", "Zn", "Zn", "Zn", "Zn", "Zn", "Cu", "Cu", "Cu", "Cu", "Cu", "Cu", "Cu", "Cu", "Cu", "Cu", "Cu", "Zn", "Zn", "Zn", "Zn", "Zn", "Zn", "Zn", "Zn", "Zn", "Zn", "Zn", "Cu", "Cu", "Cu", "Cu", "Cu", "Cu", "Cu", "Cu", "Cu", "Cu", "Cu", "Zn", "Zn", "Zn", "Zn", "Zn", "Zn", "Zn", "Zn", "Zn", "Zn", "Zn", "Cu", "Cu", "Cu", "Cu", "Cu", "Cu", "Cu", "Cu", "Cu", "Cu", "Cu"], "positions_A": [[-8.204, -15.254, 20.164], [-6.416, -12.833, 22.805], [-8.15, -14.429, 22.511], [-6.45, -12.129, 20.406], [-8.265, -10.548, 20.134], [-6.456, -8.182, 22.788], [-8.196, -9.769, 22.496], [-6.48, -7.447, 20.42], [-8.267, -5.833, 20.145], [-6.443, -3.574, 22.859], [-8.2, -5.15, 22.567], [-6.434, -2.923, 20.475], [-4.595, -15.25, 20.138], [-2.856, -12.855, 22.922], [-4.646, -14.39, 22.511], [-2.87, -12.209, 20.598], [-4.613, -10.638, 20.147], [-2.897, -8.186, 22.876], [-4.678, -9.741, 22.443], [-2.882, -7.522, 20.558], [-4.641, -5.955, 20.184], [-2.899, -3.568, 22.898], [-4.671, -5.151, 22.499], [-2.854, -2.934, 20.545], [-4.636, -1.385, 20.189], [-2.87, 0.988, 22.862], [-4.625, -0.607, 22.537], [-2.858, 1.614, 20.45], [-1.11, -1.284, 20.18], [0.68, 0.975, 22.97], [-1.101, -0.58, 22.631], [0.667, 1.586, 20.616], [-0.028, -0.002, 17.564], [-2.226, -1.684, 17.501], [-4.455, -3.319, 17.48], [-1.93, -6.765, 17.473], [-6.75, -5.043, 17.492], [-4.138, -8.314, 17.515], [-6.413, -10.038, 17.466], [-3.85, -13.349, 17.546], [-8.704, -11.802, 17.461], [-6.096, -15.038, 17.473], [-8.389, -16.784, 17.466], [-6.89, -2.56, 17.894], [-2.056, -4.256, 17.996], [-4.342, -5.776, 17.834], [-1.709, -9.328, 17.971], [-6.585, -7.576, 17.928], [-4.034, -10.79, 17.816], [-6.303, -12.558, 17.946], [-3.72, -15.871, 17.833], [-8.476, -14.309, 17.933], [-5.993, -17.551, 17.953], [-4.645, -0.822, 17.872], [-4.817, -16.752, 15.79], [-3.532, 0.0, 15.79], [-5.78, -1.675, 15.79], [-3.211, -5.026, 15.79], [-0.963, -3.35, 15.79], [-5.459, -6.701, 15.79], [-7.707, -8.376, 15.79], [-5.138, -11.726, 15.79], [-2.89, -10.051, 15.79], [-7.386, -13.401, 15.79], [-9.634, -15.076, 15.79], [-1.124, -0.838, 15.314], [-3.372, -2.513, 15.314], [-5.62, -4.188, 15.314], [-3.051, -7.538, 15.314], [-7.868, -5.863, 15.314], [-5.299, -9.213, 15.314], [-7.547, -10.889, 15.314], [-4.978, -14.239, 15.314], [-2.73, -12.564, 15.314], [-7.226, -15.914, 15.314], [-9.474, -17.589, 15.314], [-6.102, -15.076, 13.232], [-8.35, -16.752, 13.232], [0.0, 0.0, 13.232], [-4.496, -3.35, 13.232], [-2.248, -1.675, 13.232], [-6.744, -5.026, 13.232], [-1.927, -6.701, 13.232], [-6.423, -10.051, 13.232], [-4.175, -8.376, 13.232], [-8.671, -11.726, 13.232], [-3.854, -13.401, 13.232], [-5.941, -17.589, 13.675], [-4.656, -0.838, 13.675], [-6.904, -2.513, 13.675], [-4.335, -5.863, 13.675], [-2.087, -4.188, 13.675], [-6.583, -7.538, 13.675], [-1.766, -9.213, 13.675], [-6.262, -12.564, 13.675], [-4.014, -10.889, 13.675], [-8.51, -14.239, 13.675], [-3.693, -15.914, 13.675], [-7.386, -13.401, 11.502], [-9.634, -15.076, 11.502], [-4.817, -16.752, 11.502], [-5.78, -1.675, 11.502], [-3.532, 0.0, 11.502], [-0.963, -3.35, 11.502], [-3.211, -5.026, 11.502], [-7.707, -8.376, 11.502], [-5.459, -6.701, 11.502], [-2.89, -10.051, 11.502], [-5.138, -11.726, 11.502], [-7.226, -15.914, 11.112], [-9.474, -17.589, 11.112], [-1.124, -0.838, 11.112], [-5.62, -4.188, 11.112], [-3.372, -2.513, 11.112], [-7.868, -5.863, 11.112], [-3.051, -7.538, 11.112], [-7.547, -10.889, 11.112], [-5.299, -9.213, 11.112], [-2.73, -12.564, 11.112], [-4.978, -14.239, 11.112], [-8.671, -11.726, 9.048], [-3.854, -13.401, 9.048], [-6.102, -15.076, 9.048], [0.0, 0.0, 9.048], [-8.35, -16.752, 9.048], [-2.248, -1.675, 9.048], [-4.496, -3.35, 9.048], [-1.927, -6.701, 9.048], [-6.744, -5.026, 9.048], [-4.175, -8.376, 9.048], [-6.423, -10.051, 9.048], [-8.51, -14.239, 9.378], [-3.693, -15.914, 9.378], [-5.941, -17.589, 9.378], [-6.904, -2.513, 9.378], [-4.656, -0.838, 9.378], [-2.087, -4.188, 9.378], [-4.335, -5.863, 9.378], [-1.766, -9.213, 9.378], [-6.583, -7.538, 9.378], [-4.014, -10.889, 9.378], [-6.262, -12.564, 9.378], [-2.89, -10.051, 7.106], [-5.138, -11.726, 7.106], [-7.386, -13.401, 7.106], [-4.817, -16.752, 7.106], [-9.634, -15.076, 7.106], [-3.532, 0.0, 7.106], [-5.78, -1.675, 7.106], [-3.211, -5.026, 7.106], [-0.963, -3.35, 7.106], [-5.459, -6.701, 7.106], [-7.707, -8.376, 7.106], [-2.73, -12.564, 7.0], [-4.978, -14.239, 7.0], [-7.226, -15.914, 7.0], [-1.124, -0.838, 7.0], [-9.474, -17.589, 7.0], [-3.372, -2.513, 7.0], [-5.62, -4.188, 7.0], [-3.051, -7.538, 7.0], [-7.868, -5.863, 7.0], [-5.299, -9.213, 7.0], [-7.547, -10.889, 7.0]]}, "structure_after_dft": {"cell_A": [[-7.065, 0.0, 0.0], [-3.532, -18.427, 0.0], [0.0, 0.0, 29.97]], "symbols": ["Ge", "Ge", "S", "S", "Ge", "Ge", "S", "S", "Ge", "Ge", "S", "S", "Ge", "Ge", "S", "S", "Ge", "Ge", "S", "S", "Ge", "Ge", "S", "S", "Ge", "Ge", "S", "S", "Ge", "Ge", "S", "S", "Zn", "Zn", "Zn", "Zn", "Zn", "Zn", "Zn", "Zn", "Zn", "Zn", "Zn", "Cu", "Cu", "Cu", "Cu", "Cu", "Cu", "Cu", "Cu", "Cu", "Cu", "Cu", "Zn", "Zn", "Zn", "Zn", "Zn", "Zn", "Zn", "Zn", "Zn", "Zn", "Zn", "Cu", "Cu", "Cu", "Cu", "Cu", "Cu", "Cu", "Cu", "Cu", "Cu", "Cu", "Zn", "Zn", "Zn", "Zn", "Zn", "Zn", "Zn", "Zn", "Zn", "Zn", "Zn", "Cu", "Cu", "Cu", "Cu", "Cu", "Cu", "Cu", "Cu", "Cu", "Cu", "Cu", "Zn", "Zn", "Zn", "Zn", "Zn", "Zn", "Zn", "Zn", "Zn", "Zn", "Zn", "Cu", "Cu", "Cu", "Cu", "Cu", "Cu", "Cu", "Cu", "Cu", "Cu", "Cu", "Zn", "Zn", "Zn", "Zn", "Zn", "Zn", "Zn", "Zn", "Zn", "Zn", "Zn", "Cu", "Cu", "Cu", "Cu", "Cu", "Cu", "Cu", "Cu", "Cu", "Cu", "Cu", "Zn", "Zn", "Zn", "Zn", "Zn", "Zn", "Zn", "Zn", "Zn", "Zn", "Zn", "Cu", "Cu", "Cu", "Cu", "Cu", "Cu", "Cu", "Cu", "Cu", "Cu", "Cu"], "positions_A": [[-8.242, -15.208, 20.131], [-6.433, -12.825, 22.769], [-8.166, -14.435, 22.488], [-6.463, -12.106, 20.338], [-8.28, -10.476, 20.142], [-6.436, -8.209, 22.811], [-8.187, -9.792, 22.545], [-6.463, -7.506, 20.393], [-8.24, -5.843, 20.224], [-6.434, -3.592, 22.867], [-8.196, -5.173, 22.641], [-6.46, -2.958, 20.448], [-4.632, -15.238, 20.112], [-2.879, -12.859, 22.887], [-4.672, -14.398, 22.501], [-2.884, -12.185, 20.555], [-4.624, -10.594, 20.146], [-2.905, -8.22, 22.911], [-4.677, -9.792, 22.495], [-2.884, -7.537, 20.58], [-4.645, -5.972, 20.178], [-2.918, -3.589, 22.903], [-4.681, -5.181, 22.517], [-2.884, -2.96, 20.537], [-4.673, -1.383, 20.172], [-2.9, 0.998, 22.824], [-4.651, -0.607, 22.53], [-2.892, 1.605, 20.385], [-1.138, -1.305, 20.199], [0.654, 0.978, 22.927], [-1.132, -0.583, 22.634], [0.637, 1.589, 20.552], [-0.012, 0.004, 17.502], [-2.232, -1.653, 17.493], [-4.472, -3.332, 17.47], [-1.93, -6.75, 17.497], [-6.752, -5.042, 17.458], [-4.128, -8.319, 17.496], [-6.416, -10.027, 17.428], [-3.84, -13.351, 17.507], [-8.711, -11.804, 17.466], [-6.099, -15.015, 17.443], [-8.397, -16.796, 17.457], [-6.896, -2.548, 17.819], [-2.073, -4.21, 17.787], [-4.346, -5.803, 17.784], [-1.721, -9.326, 17.841], [-6.574, -7.556, 17.867], [-4.042, -10.805, 17.76], [-6.29, -12.518, 17.877], [-3.726, -15.879, 17.759], [-8.497, -14.325, 17.84], [-5.981, -17.513, 17.84], [-4.655, -0.847, 17.812], [-4.817, -16.752, 15.713], [-3.532, 0.0, 15.713], [-5.78, -1.675, 15.713], [-3.211, -5.026, 15.713], [-0.963, -3.35, 15.713], [-5.459, -6.701, 15.713], [-7.707, -8.376, 15.713], [-5.138, -11.726, 15.713], [-2.89, -10.051, 15.713], [-7.386, -13.401, 15.713], [-9.634, -15.076, 15.713], [-1.124, -0.838, 15.325], [-3.372, -2.513, 15.325], [-5.62, -4.188, 15.325], [-3.051, -7.538, 15.325], [-7.868, -5.863, 15.325], [-5.299, -9.213, 15.325], [-7.547, -10.889, 15.325], [-4.978, -14.239, 15.325], [-2.73, -12.564, 15.325], [-7.226, -15.914, 15.325], [-9.474, -17.589, 15.325], [-6.102, -15.076, 13.268], [-8.35, -16.752, 13.268], [0.0, 0.0, 13.268], [-4.496, -3.35, 13.268], [-2.248, -1.675, 13.268], [-6.744, -5.026, 13.268], [-1.927, -6.701, 13.268], [-6.423, -10.051, 13.268], [-4.175, -8.376, 13.268], [-8.671, -11.726, 13.268], [-3.854, -13.401, 13.268], [-5.941, -17.589, 13.611], [-4.656, -0.838, 13.611], [-6.904, -2.513, 13.611], [-4.335, -5.863, 13.611], [-2.087, -4.188, 13.611], [-6.583, -7.538, 13.611], [-1.766, -9.213, 13.611], [-6.262, -12.564, 13.611], [-4.014, -10.889, 13.611], [-8.51, -14.239, 13.611], [-3.693, -15.914, 13.611], [-7.386, -13.401, 11.46], [-9.634, -15.076, 11.46], [-4.817, -16.752, 11.46], [-5.78, -1.675, 11.46], [-3.532, 0.0, 11.46], [-0.963, -3.35, 11.46], [-3.211, -5.026, 11.46], [-7.707, -8.376, 11.46], [-5.459, -6.701, 11.46], [-2.89, -10.051, 11.46], [-5.138, -11.726, 11.46], [-7.226, -15.914, 11.189], [-9.474, -17.589, 11.189], [-1.124, -0.838, 11.189], [-5.62, -4.188, 11.189], [-3.372, -2.513, 11.189], [-7.868, -5.863, 11.189], [-3.051, -7.538, 11.189], [-7.547, -10.889, 11.189], [-5.299, -9.213, 11.189], [-2.73, -12.564, 11.189], [-4.978, -14.239, 11.189], [-8.671, -11.726, 9.144], [-3.854, -13.401, 9.144], [-6.102, -15.076, 9.144], [0.0, 0.0, 9.144], [-8.35, -16.752, 9.144], [-2.248, -1.675, 9.144], [-4.496, -3.35, 9.144], [-1.927, -6.701, 9.144], [-6.744, -5.026, 9.144], [-4.175, -8.376, 9.144], [-6.423, -10.051, 9.144], [-8.51, -14.239, 9.348], [-3.693, -15.914, 9.348], [-5.941, -17.589, 9.348], [-6.904, -2.513, 9.348], [-4.656, -0.838, 9.348], [-2.087, -4.188, 9.348], [-4.335, -5.863, 9.348], [-1.766, -9.213, 9.348], [-6.583, -7.538, 9.348], [-4.014, -10.889, 9.348], [-6.262, -12.564, 9.348], [-2.89, -10.051, 7.128], [-5.138, -11.726, 7.128], [-7.386, -13.401, 7.128], [-4.817, -16.752, 7.128], [-9.634, -15.076, 7.128], [-3.532, 0.0, 7.128], [-5.78, -1.675, 7.128], [-3.211, -5.026, 7.128], [-0.963, -3.35, 7.128], [-5.459, -6.701, 7.128], [-7.707, -8.376, 7.128], [-2.73, -12.564, 7.119], [-4.978, -14.239, 7.119], [-7.226, -15.914, 7.119], [-1.124, -0.838, 7.119], [-9.474, -17.589, 7.119], [-3.372, -2.513, 7.119], [-5.62, -4.188, 7.119], [-3.051, -7.538, 7.119], [-7.868, -5.863, 7.119], [-5.299, -9.213, 7.119], [-7.547, -10.889, 7.119]]}}], "notes_on_the_results": {"known_limit": "For monolayer GeS on CuZn(110), the barriers depend on where in the sheet its HSE06 edges are lined up. If r²SCAN+rVV10's potential is read at the face that is away from the contact, in place of the innermost atoms, the electron barrier is about 0.15 eV higher, and the hole barrier as much lower, which is 6% of the sheet's gap. Which reading is the better is untested here, so that is an uncertainty, and not a correction. Both come from the same runs of our DFT code, and differ because the contact doesn't shift the potential evenly through the sheet.", "notes": ["some of the sheet's atoms lie about a bond's length from the contact's, so mixed states may lie in its gap"]}, "run_times": ["starting structure from the learned potential PET-MAD, 2 runs (142 to 164 atoms): 74 to 104 s each on 16 vCPUs (AMD EPYC).", "r²SCAN+rVV10 relaxation in our DFT code, 2 runs (142 to 164 atoms): 1,573 to 1,955 s each on 60 vCPUs (AMD EPYC).", "r²SCAN+rVV10 single point in our DFT code, 2 runs (142 to 164 atoms): 235 to 325 s each on 60 vCPUs (AMD EPYC).", "r²SCAN+rVV10 single points on the whole and its two parts in our DFT code, 2 runs (142 to 164 atoms): 295 to 614 s each on 60 vCPUs (AMD EPYC)."]}